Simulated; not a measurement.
{"formula": "Ti2Ru3Al", "space_group": "P4/mmm", "property": "electric field gradients and quadrupole couplings", "method": {"name": "r²SCAN", "program": "dft", "known_error": "In our tests on 74 crystals, 83 quadrupole couplings of various elements lay typically 10% from the measured ones, and within 25% four times in five, though small ones can be far off."}, "notes": ["The gradients are for atoms at rest. Vzz is the tensor's principal value of largest size. A coupling is the size of eQVzz/h, for the isotope's tabulated quadrupole moment Q (Stone, IAEA, INDC(NDS)-0833, 2021). A site's number counts its element's sites in the structure's order."], "caution": "Some of these results are doubtful; see the notes after them.", "values": {"sites": {"Ti": {"Vzz_1e21_V_per_m2": 0.45, "asymmetry": 0.0, "isotope": "49Ti", "quadrupole_coupling_size_MHz": 2.66, "highest_NQR_line_MHz": 0.571}, "Ru1": {"Vzz_1e21_V_per_m2": 0.01}, "Ru2": {"Vzz_1e21_V_per_m2": -3.69, "asymmetry": 0.0, "isotope": "101Ru", "quadrupole_coupling_size_MHz": 41.1, "highest_NQR_line_MHz": 12.3}, "Al": {"Vzz_1e21_V_per_m2": -0.74, "asymmetry": 0.0, "Vzz_axis": "along c", "isotope": "27Al", "quadrupole_coupling_size_MHz": 2.63, "highest_NQR_line_MHz": 0.79}}}, "structure": {"cell": {"a": 3.048, "c": 9.062}, "sites": [["Ti", "2g", 0, 0, 0.1721], ["Ru", "1c", 0.5, 0.5, 0], ["Ru", "2h", 0.5, 0.5, 0.335], ["Al", "1b", 0, 0, 0.5]], "relaxed_in": "r²SCAN", "starting_structure": "a calculated one from the Alexandria database"}, "ground_state": {"method": "r²SCAN", "program": "dft", "energy_above_hull_meV_per_atom": 11, "magnetic_order": "none"}, "notes_on_the_results": {"notes": ["By Löwdin's projections, Al's p orbital along the axis of Vzz holds 0.82 electrons, and the two across it 0.73 each on average. These counts move charge from anions to cations, so they compare only between sites with like neighbours, and to about 0.03 electron. In our tests an imbalance of under 0.2 electron followed the gradient poorly.", "At Ti, Ru1 and Ru2, a coarser mesh of k-points may change the gradient by up to a quarter, or by 0.04 × 10²¹ V/m² where it is small.", "At Ru1 the asymmetry comes out as 0.00, and 101Ru's coupling and highest NQR line as 0.081 and 0.024 MHz. Only Vzz is given as a value, and it shows only that the gradient is near zero, since in a metal so small a one may be mostly the k-mesh's noise."]}, "run_times": {"this_property": ["r²SCAN single point with electric field gradients (6 atoms, 4,704 k-points): 10 s on 16 vCPUs (AMD EPYC).", "r²SCAN single point with electric field gradients (6 atoms, 2,250 k-points): 17 s on 4 vCPUs (AMD EPYC).", "r²SCAN single point (6 atoms, 1,014 k-points): 15 s on 4 vCPUs (AMD EPYC).", "Together these used 4.8 vCPU-minutes."]}}